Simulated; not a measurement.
{"formula": "Gd4Ga2O9", "space_group": "P2_1/c", "property": "Mössbauer parameters", "of": {"nucleus": "155Gd"}, "method": {"name": "r²SCAN", "program": "dft", "known_error": "In our tests its isomer shifts missed 17 measured ones by 0.02 mm/s on average, of a range of 0.7."}, "notes": ["The parameters are for atoms at rest. Velocities are for the γ ray of 86.5 keV. The coupling is eQVzz, for the ground level's tabulated quadrupole moment Q of +1270 mb (Stone, IAEA, INDC(NDS)-0833, 2021). A site's number counts its element's sites in the structure's order.", "The isomer shift is against a source in SmPd₃, from the density at the nucleus by a straight line that is fitted to the measured shifts of 17 sites. Thirteen of those sites are in closely related silicides, and none is in an oxide. In our tests on three metals, Vzz was 0.4 to 1.6 times the measured one.", "Spin–orbit coupling is left out, which can move the gradients at and beside Gd. In our tests it moved some heavy elements' by next to nothing, and Bi's in Bi₂Se₃ by over half.", "The gradients are those of the magnetic state, whose order, uneven filling of the orbitals or slight distortion can give a site a gradient or an asymmetry that the structure's symmetry forbids.", "Where the asymmetry is near 1, the signs and Vzz's axis say little.", "The remaining notes are on the crystal's structure and ground state.", "The gap in r²SCAN is typically 20 to 30% too narrow, by our tests.", "r²SCAN can choose the wrong magnetic order, or give one to a crystal that really has none."], "caution": "The crystal's structure or ground state is in some doubt; see the notes after the results.", "structure": {"cell": {"a": 7.505, "b": 10.684, "c": 11.408, "beta": 108.21}, "sites": [["Gd", "4e", 0.0839, 0.1156, 0.4093], ["Gd", "4e", 0.235, 0.6141, 0.7175], ["Gd", "4e", 0.2756, 0.0953, 0.8021], ["Gd", "4e", 0.4083, 0.631, 0.0593], ["Ga", "4e", 0.0851, 0.6777, 0.3877], ["Ga", "4e", 0.4488, 0.1725, 0.122], ["O", "4e", 0.0226, 0.5221, 0.3224], ["O", "4e", 0.0342, 0.2285, 0.7487], ["O", "4e", 0.1153, 0.7378, 0.5422], ["O", "4e", 0.189, 0.0044, 0.6048], ["O", "4e", 0.317, 0.2365, 0.9726], ["O", "4e", 0.32, 0.7314, 0.3848], ["O", "4e", 0.335, 0.0016, 0.3923], ["O", "4e", 0.4326, 0.0052, 0.142], ["O", "4e", 0.4773, 0.2417, 0.7675]], "relaxed_in": "r²SCAN", "starting_structure": "a calculated one from the Materials Project"}, "values": {"sites": {"Gd1": {"isomer_shift_mm_per_s": 0.54, "quadrupole_coupling_mm_per_s": 7.96, "Vzz_1e21_V_per_m2": 18.1, "asymmetry": 0.53, "Vzz_axis": "at 63° to its shortest bond (to O)"}, "Gd2": {"isomer_shift_mm_per_s": 0.53, "quadrupole_coupling_mm_per_s": -4.91, "Vzz_1e21_V_per_m2": -11.2, "asymmetry": 0.8, "Vzz_axis": "towards a neighbouring O"}, "Gd3": {"isomer_shift_mm_per_s": 0.5, "quadrupole_coupling_mm_per_s": 10.13, "Vzz_1e21_V_per_m2": 23.0, "asymmetry": 0.84, "Vzz_axis": "at 64° to its shortest bond (to O)"}, "Gd4": {"isomer_shift_mm_per_s": 0.54, "quadrupole_coupling_mm_per_s": -5.61, "Vzz_1e21_V_per_m2": -12.8, "asymmetry": 0.69, "Vzz_axis": "at 14° to its shortest bond (to O)"}}, "mean_isomer_shift_mm_per_s": 0.53}, "ground_state": {"method": "r²SCAN", "program": "dft", "energy_above_hull_meV_per_atom": 27, "magnetic_order": "antiferromagnetic", "kind_of_order_is_decided_in_this_method": false}, "notes_on_the_results": {"notes": ["No hyperfine field is given, since in our tests at Eu and Gd its contact part was 3 to 8 times the whole measured field.", "The remaining notes are on the crystal's structure and ground state.", "The magnetic order is undecided, since the lowest states are too close to rank with confidence."]}, "run_times": {"this_property": ["r²SCAN single point with electric field gradients (60 atoms, 48 k-points, spin-polarised): 7.8 min on 16 vCPUs (AMD EPYC)."]}}